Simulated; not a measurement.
{"formula": "C14H8BrFe2NO6S2", "space_group": "P-1", "property": "relaxed structure and formation energy", "method": {"name": "r²SCAN+rVV10", "program": "dft", "known_error": "On molecular and organic crystals with hydrogen in our tests, none with a Hubbard U, it put 14 formation energies 0.1 eV per atom below their measured enthalpies, and made volumes 5% too small, on average. Its competing phases and elements may have used any of our builds. Put on one zero, their energies agreed within 0.13 meV per atom in nine of ten, but about one magnetic run in fifty ended in another state."}, "notes": ["The hull is built from a list of measured and predicted phases of these elements, in the same method. Most of those were relaxed by a learned potential and then loosely by DFT, which in a few left the potential's cell as it was.", "In our tests the cohesive energies of 22 transition metals missed by 0.4 eV per atom on average, and a compound carries its elements' errors in proportion.", "The formation energy leaves out zero-point energy, which matters with so much hydrogen.", "The cohesive energy is relative to free atoms, and not to free molecules.", "An organic compound can lie far above the hull and still keep, since its bonds change only over high barriers.", "The groups are judged by their atoms' distances, and leave out bonds to metals.", "A label such as H1 counts that element's sites, in the structure's order.", "Our list of phases has no other structure of this formula, so none was compared."], "caution": "Some of these results are doubtful; see the notes after them.", "structure": {"cell": {"a": 7.504, "b": 10.744, "c": 11.168, "alpha": 73.6, "beta": 85.53, "gamma": 80.83}, "sites": [["N", "2i", 0.1134, 0.1681, 0.085], ["H", "2i", 0.0419, 0.3193, 0.8552], ["H", "2i", 0.0908, 0.9802, 0.1957], ["H", "2i", 0.1767, 0.9587, 0.8322], ["H", "2i", 0.1786, 0.3505, 0.9831], ["H", "2i", 0.2312, 0.6584, 0.2588], ["H", "2i", 0.2929, 0.0396, 0.2093], ["H", "2i", 0.3544, 0.2447, 0.0736], ["H", "2i", 0.4427, 0.9402, 0.9489], ["Fe", "2i", 0.0827, 0.6837, 0.6858], ["Fe", "2i", 0.2336, 0.2407, 0.3835], ["C", "2i", 0.0456, 0.8188, 0.9781], ["C", "2i", 0.0656, 0.7349, 0.0992], ["C", "2i", 0.092, 0.5332, 0.6512], ["C", "2i", 0.1476, 0.0667, 0.1972], ["C", "2i", 0.177, 0.184, 0.5446], ["C", "2i", 0.1841, 0.893, 0.9256], ["C", "2i", 0.2087, 0.2763, 0.0706], ["C", "2i", 0.2128, 0.7461, 0.5495], ["C", "2i", 0.2194, 0.7226, 0.1649], ["C", "2i", 0.2549, 0.6449, 0.7959], ["C", "2i", 0.3262, 0.3743, 0.4045], ["C", "2i", 0.338, 0.8815, 0.9916], ["C", "2i", 0.3558, 0.7956, 0.1102], ["C", "2i", 0.4376, 0.1405, 0.3667], ["O", "2i", 0.0913, 0.4366, 0.6264], ["O", "2i", 0.1345, 0.1518, 0.6483], ["O", "2i", 0.2926, 0.7883, 0.4593], ["O", "2i", 0.37, 0.6129, 0.8647], ["O", "2i", 0.3895, 0.4609, 0.4147], ["O", "2i", 0.4326, 0.9284, 0.6451], ["S", "2i", 0.0557, 0.1064, 0.3443], ["S", "2i", 0.1621, 0.3687, 0.1905], ["Br", "2i", 0.4341, 0.219, 0.7991]], "relaxed_in": "r²SCAN+rVV10", "before_relaxation": {"source": "a measured one from the Crystallography Open Database", "space_group": "P-1", "cell": {"a": 7.692, "b": 10.824, "c": 11.227, "alpha": 74.38, "beta": 86.31, "gamma": 80.51}, "sites": [["N", "2i", 0.1078, 0.1658, 0.0868], ["H", "2i", 0.0173, 0.311, 0.8701], ["H", "2i", 0.0948, 0.9915, 0.1921], ["H", "2i", 0.1718, 0.9498, 0.8472], ["H", "2i", 0.1766, 0.3327, 0.9931], ["H", "2i", 0.2376, 0.6666, 0.2378], ["H", "2i", 0.2695, 0.0422, 0.2054], ["H", "2i", 0.3278, 0.2396, 0.0734], ["H", "2i", 0.4214, 0.93, 0.9568], ["Fe", "2i", 0.0802, 0.6836, 0.6882], ["Fe", "2i", 0.2295, 0.24, 0.3827], ["C", "2i", 0.0495, 0.8191, 0.9761], ["C", "2i", 0.0716, 0.7367, 0.0939], ["C", "2i", 0.0921, 0.5303, 0.6555], ["C", "2i", 0.1428, 0.0669, 0.1983], ["C", "2i", 0.1789, 0.1812, 0.5451], ["C", "2i", 0.1841, 0.8926, 0.9256], ["C", "2i", 0.2027, 0.2727, 0.0735], ["C", "2i", 0.2085, 0.7415, 0.5515], ["C", "2i", 0.2238, 0.7237, 0.1595], ["C", "2i", 0.2553, 0.6444, 0.7994], ["C", "2i", 0.3182, 0.3745, 0.4068], ["C", "2i", 0.3336, 0.8806, 0.9913], ["C", "2i", 0.3549, 0.7968, 0.1071], ["C", "2i", 0.4347, 0.1409, 0.3656], ["O", "2i", 0.0922, 0.4336, 0.6335], ["O", "2i", 0.1431, 0.1489, 0.6475], ["O", "2i", 0.2857, 0.7788, 0.4623], ["O", "2i", 0.3694, 0.614, 0.8666], ["O", "2i", 0.3758, 0.4597, 0.4196], ["O", "2i", 0.4366, 0.9247, 0.6469], ["S", "2i", 0.0541, 0.1083, 0.343], ["S", "2i", 0.1581, 0.3651, 0.1917], ["Br", "2i", 0.4403, 0.2181, 0.8018]]}}, "values": {"formation_energy_eV_per_atom": -0.312, "energy_above_hull_meV_per_atom": 312, "cohesive_energy_eV_per_atom": 5.19, "band_gap_eV": 1.9, "gap_is_direct": false, "least_direct_gap_eV": 1.93, "density_g_per_cm3": 2.11, "volume_Å3_per_atom": 12.53, "magnetic_order": "none", "covalent_groups_of_non_metals_per_formula_unit": {"C8H8BrNS2": 1, "CO": 6}, "dimensions_of_bonding": 0, "is_polar": false, "nearest_neighbours_Å": {"H–C": 1.08, "C–O": 1.15, "C–C": 1.38, "N–C": 1.4, "Fe–C": 1.76, "C–S": 1.86, "C–Br": 1.9}, "neighbours": {"N": "3 C (1 at 1.40 and 2 at 1.42 Å)", "H1, H2, H3, H4, H5, H6, H7 and H8": "1 C at 1.08 to 1.09 Å", "Fe1 and Fe2": "3 C at 1.76 to 1.77 Å, 2 S at 2.26 to 2.27 Å and 1 Fe at 2.49 Å", "C1": "2 C at 1.40 Å and 1 N at 1.40 Å", "C2, C6, C9 and C12": "1 H at 1.08 Å and 2 C at 1.38 to 1.40 Å (C–C–C 119 to 121°)", "C3, C5, C8, C10, C11 and C14": "1 O at 1.15 Å and 1 Fe at 1.76 to 1.77 Å (O–C–Fe 176 to 178°)", "C4 and C7": "2 H at 1.09 Å (109° apart), 1 N at 1.42 Å and 1 S at 1.86 to 1.87 Å (N–C–S 116 to 117°)", "C13": "2 C at 1.39 Å (121° apart) and 1 Br at 1.90 Å", "O1, O2, O3, O4, O5 and O6": "1 C at 1.15 Å", "S1 and S2": "1 C at 1.86 to 1.87 Å and 2 Fe at 2.26 to 2.27 Å", "Br": "1 C at 1.90 Å"}, "lowest_mixture_of_other_formulas": [{"formula": "C", "share_of_atoms": 0.375}, {"formula": "NH4Br", "space_group": "P-43m", "share_of_atoms": 0.176, "formation_energy_eV_per_atom": -0.6, "structure_is_from": "the Materials Project"}, {"formula": "H2O", "space_group": "R-3", "share_of_atoms": 0.176, "formation_energy_eV_per_atom": -1.067, "structure_is_from": "the Materials Project"}, {"formula": "CO2", "space_group": "Pa-3", "share_of_atoms": 0.11, "formation_energy_eV_per_atom": -1.384, "structure_is_from": "the Materials Project"}, {"formula": "FeS2", "space_group": "Pnnm", "share_of_atoms": 0.088, "formation_energy_eV_per_atom": -0.57, "structure_is_from": "the Materials Project"}, {"formula": "Fe2O3", "space_group": "R-3c", "share_of_atoms": 0.073, "formation_energy_eV_per_atom": -1.735, "structure_is_from": "the Materials Project"}], "energy_above_that_mixture_meV_per_atom": 312}, "measured": ["Measured at 150 K: a = 7.692 Å, b = 10.824 Å, c = 11.227 Å, α = 74.38°, β = 86.31° and γ = 80.51° (Dey et al., ACS Catalysis, 2013; COD 4507438). The relaxed volume is 4.0% smaller. In the measured cell, the relaxed fractional coordinates put every atom but H within 0.12 Å of its measured place, and every H within 0.26 Å. A measured place of H is often rough, above all where it was found with X-rays, which hardly see H and put it too near the atom that it is bonded to."], "notes_on_the_results": {"notes": ["DFT reaches this structure both by itself and after a learned potential has taken the relaxation's first steps. No distortion of lower symmetry was looked for, except any that an order of spins or orbitals brings, so the crystal may be unstable against one.", "The strongest bonds, judged by their lengths, form separate Fe₂C₁₄O₆NH₈S₂Br groups, and the shortest contact between those is H–H at 2.24 Å. Between atoms other than H it is O–O at 2.97 Å.", "The formation energy is relative to N₂ molecules, H₂ molecules, ferromagnetic bcc Fe, graphite, O₂ molecules, orthorhombic S₈ and solid Br₂.", "The FeS₂ in the mixture lies 7 meV per atom below its usual form, which is in space group Pa-3 (COD 7700358).", "No moments survive from a start with parallel spins.", "The band gap is indirect, from the zone-boundary point k = (0.5, 0.5, 0) to the zone-boundary point k = (0, 0.5, 0). The least direct gap lies at the zone-boundary point k = (0, 0.5, 0). Here k is in the reciprocal axes of the conventional cell.", "In our tests on crystals of molecules, so narrow a gap in r²SCAN+rVV10 was typically 40 to 50% narrower than HSE06's."]}, "run_times": {"relaxation_and_ground_state": ["The learned potential PET-OMat, first guess at the structure, which DFT may not use (68 atoms): 49 s on 4 vCPUs (AMD EPYC).", "r²SCAN+rVV10 single point, 2 runs (68 atoms, 12 k-points, spin-polarised): 17 to 28 s each on 16 vCPUs.", "r²SCAN+rVV10 relaxation, 4 runs (68 atoms): from 32 s (12 k-points, 2 steps) to 62 s (8 k-points, 9 steps) on 16 vCPUs, summing to 2.9 min.", "r²SCAN+rVV10 single point with band energies, 2 runs (68 atoms, 12 k-points): 21 s (bands at 53 k-points) and 61 s (bands at 87 k-points) on 16 vCPUs.", "Together these used 83 vCPU-minutes."]}}